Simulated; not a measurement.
{"formula": "KOsBr6", "space_group": "R-3m", "property": "Bader charges", "method": {"name": "r²SCAN+rVV10, with Bader's analysis of the density", "program": "our DFT code", "known_error": "In our tests on over 100 crystals, our DFT code's and VASP's mean charges of an element differed by 0.01 e in the median, and by about 0.3 e at most, in perchlorates, where our DFT code's match a calculation with all the electrons."}, "notes": ["A Bader charge is not an oxidation state: in a salt it's usually smaller, and in an alloy it also counts how the atoms share the space.", "Our own script averages the atoms' charges, and gives any maximum of the density on a bond between two like atoms of a non-metal or metalloid to those atoms.", "The values leave out spin–orbit coupling.", "The remaining notes are on the crystal's structure and ground state.", "Without a U, the gap in r²SCAN+rVV10 of a compound with moments on an open d shell can be several times too narrow.", "The magnetic orders were compared without spin–orbit coupling, which is strong on Os, and can change which is lowest.", "r²SCAN+rVV10 can choose the wrong magnetic order, or give one to a crystal that really has none."], "values": {"mean_charges_e": {"K": 0.88, "Os": 1.28, "Br": -0.36}, "mean_basin_volumes_Å3": {"K": 22.8, "Os": 14.8, "Br": 34.7}}, "structure": {"cell": {"a": 9.944, "c": 8.603}, "sites": [["K", "3a", 0, 0, 0], ["Os", "3b", 0, 0, 0.5], ["Br", "18h", 0.1165, 0.8835, 0.6658]], "relaxed_in": "r²SCAN+rVV10", "starting_structure": "a calculated one, made by putting other elements into a structure from the Materials Project or the Crystallography Open Database and relaxing it with the learned potential PET-OMat"}, "ground_state": {"method": "r²SCAN+rVV10", "program": "our DFT code", "energy_above_hull_meV_per_atom": 23, "magnetic_order": "antiferromagnetic"}, "notes_on_the_results": {"notes": ["The remaining notes are on the crystal's structure and ground state.", "The crystal's strongest bonds, judged by their lengths, formed chains before its relaxation, and now form a three-dimensional network.", "The crystal lies 23 meV per atom above another structure of this formula, one from Alexandria in space group C2/c."]}, "run_times": {"this_property": ["Our DFT code, r²SCAN+rVV10 single point with Bader charges (16 atoms, 80 k-points, spin-polarised): 18 s on 16 vCPUs (Intel Xeon)."]}}